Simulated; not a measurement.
{"formula": "V(CO3)2", "space_group": "P2_1/c", "property": "Bader charges", "method": {"name": "r²SCAN+U (U = 1 eV on V), with Bader's analysis of the density", "program": "our DFT code", "known_error": "In our tests on over 100 crystals, our DFT code's and VASP's mean charges of an element differed by 0.01 e in the median, and by about 0.3 e at most, in perchlorates, where our DFT code's match a calculation with all the electrons."}, "notes": ["Sites are numbered by element in the order of the structure's list, and are given only where an element's atoms differ by 0.05 e or more.", "A Bader charge is not an oxidation state: in a salt it's usually smaller, and in an alloy it also counts how the atoms share the space.", "Our own script averages the atoms' charges, and gives any maximum of the density on a bond between two like atoms of a non-metal or metalloid to those atoms.", "The remaining notes are on the crystal's structure and ground state.", "r²SCAN+U can choose the wrong magnetic order, or give one to a crystal that really has none.", "A U can give moments to a compound with one d electron that really has none, as it does the metal SrVO₃, and VO₂, whose ions really pair."], "values": {"mean_charges_e": {"V": 2.31, "C": 2.42, "O": -1.19}, "charges_of_unlike_sites_e": {"O1": -1.22, "O2": -1.2, "O3": -1.16}, "mean_basin_volumes_Å3": {"V": 6.9, "C": 3.1, "O": 14.2}}, "structure": {"cell": {"a": 4.556, "b": 5.454, "c": 9.163, "beta": 120.24}, "sites": [["V", "2a", 0, 0, 0], ["C", "4e", 0.331, 0.2306, 0.8251], ["O", "4e", 0.0717, 0.1941, 0.8376], ["O", "4e", 0.3093, 0.2043, 0.1863], ["O", "4e", 0.3654, 0.7021, 0.5449]], "relaxed_in": "r²SCAN+U (U = 1 eV on V)", "starting_structure": "a calculated one from the Alexandria database"}, "ground_state": {"method": "r²SCAN+U", "program": "our DFT code", "energy_above_hull_meV_per_atom": 53, "magnetic_order": "ferromagnetic"}, "run_times": {"this_property": ["Our DFT code, r²SCAN+U single point with Bader charges (18 atoms, 192 k-points, spin-polarised): 28 s on 16 vCPUs (AMD EPYC)."]}}